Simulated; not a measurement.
{"material": "amorphous Pr₀.₇Al₀.₃O₁.₅ on GaN", "family": "amorphous insulators on GaN and silicon carbide", "design": {"channel": "GaN", "host": "Pr", "guest": "Al", "share": 0.3, "nitrogen": 0}, "what": "one periodic stack of amorphous Pr₀.₇Al₀.₃O₁.₅ and GaN(0001), with two interfaces", "formula": "Al12Ga120Pr28H18N120O69", "method": "Quenched from the melt with the learned potential PET-MAD, and partly relaxed in r²SCAN (our DFT code) with the channel's inner planes held. The barriers use this stack's line-up, HSE06 edges for the channel, and dielectric-dependent PBE0 edges for the vibrating glass. The channel is two mirrored halves, whose backs are capped with hydrogen and face each other across a gap.", "check_against_measurements": {"summary": "Barriers for holes were compared with 18 photoemission values from three groups, mostly of simple oxides on GaN. A change of insulator within one group's values was 0.63 eV off, against 1.03 eV for predicting no change, but among the metal oxides alone it was hardly better than predicting no change. Barriers for electrons failed the same check (1.6 eV off, no better than no change), and oxynitrides, the interface's own dipole and the other properties are unchecked.", "properties": {"barrier for holes": {"bar": "missed, with an error in a change of 0.63 eV, where 0.5 was allowed and predicting no change gives 1.03", "least_change_taken_as_resolved": "0.65 eV"}}, "failed": {"barrier for electrons": "an error in a change of 1.63 eV, against a bar of 0.50 and 1.60 for predicting no change"}}, "known_limit": "Against 12 measured cases on GaN and SiC, ten of this method's conduction edges were within about 0.8 eV, as often high as low. MgO's was about 3 eV too low, and that of an oxide of Al and Ti 1.5 eV too high. So a change in the barrier for electrons between insulators was no better than predicting none. Where our DFT code holds a lanthanide's 4f shell in the core, it uses pslibrary's PAW files with an added f projector. That projector was set by agreement with VASP, so a repeat in VASP isn't wholly independent.", "caveats": ["The learned potential treated Pr as La. DFT has Pr with its 4f shell in the core, so the edges leave out any 4f levels.", "By our own rule, a cell is partly crystallised if its cations' strongest Bragg peak is over half a perfect crystal's. Glassy ones have 0.15 to 0.4 of it, and some lie between.", "The hybrid's gaps of these glasses can miss those of real films by about 2 eV either way. Silica's is 9.9 eV against a measured 8.9 (Afanas'ev and Stesmans, 2000), and MgO's barriers on GaN are 2.3 eV for holes and 0.1 for electrons, against a measured 1.2 and 2.8 (Supardan and colleagues, 2019)."], "quench_ps": 13.8, "partly_crystallised": false, "strongest_bragg_peak_of_the_cations": 0.321, "barriers_ev": {"electrons": 1.944, "holes": 0.247}, "r2scan_gap_at_one_k_point_ev": 1.934, "largest_force_left_ev_angstrom": 0.875, "structure_from_learned_potential": {"lattice_angstrom": [[9.567, 5.524, 0.0], [-9.567, 5.524, 0.0], [0.0, 0.0, 46.485]], "sites_fractional": [["Ga", 0.9979, 0.4993, 0.6048], ["Ga", 0.1635, 0.8308, 0.6029], ["Ga", 0.0043, 0.0069, 0.6041], ["Ga", 0.1915, 0.3448, 0.601], ["Ga", 0.3278, 0.6689, 0.6016], ["Ga", 0.334, 0.1695, 0.5945], ["Ga", 0.48, 0.4856, 0.6007], ["Ga", 0.6661, 0.8316, 0.6033], ["Ga", 0.5101, 0.0006, 0.6042], ["Ga", 0.6586, 0.3248, 0.6054], ["Ga", 0.8289, 0.6638, 0.6066], ["Ga", 0.8365, 0.1658, 0.6046], ["N", 0.1604, 0.6654, 0.5885], ["N", 0.3377, 0.0016, 0.5911], ["N", 0.1681, 0.1689, 0.5873], ["N", 0.3355, 0.5133, 0.5851], ["N", 0.4993, 0.8327, 0.5894], ["N", 0.5013, 0.3336, 0.5875], ["N", 0.658, 0.6577, 0.5918], ["N", 0.834, 0.9982, 0.5897], ["N", 0.6715, 0.1679, 0.5896], ["N", 0.8278, 0.4954, 0.5917], ["N", 0.9966, 0.8334, 0.5912], ["N", 0.0096, 0.3343, 0.5925], ["Ga", 0.1655, 0.6656, 0.5472], ["Ga", 0.3342, 0.9978, 0.5471], ["Ga", 0.1645, 0.1664, 0.5456], ["Ga", 0.3336, 0.5019, 0.545], ["Ga", 0.5001, 0.8328, 0.5476], ["Ga", 0.5029, 0.3353, 0.5458], ["Ga", 0.6663, 0.6661, 0.5485], ["Ga", 0.8333, 0.0001, 0.5479], ["Ga", 0.6676, 0.1671, 0.5479], ["Ga", 0.8326, 0.4997, 0.5489], ["Ga", 0.9988, 0.8329, 0.5485], ["Ga", 0.0008, 0.3337, 0.5486], ["N", 0.0, 0.5, 0.5339], ["N", 0.1667, 0.8333, 0.5339], ["N", 0.0, 0.0, 0.5339], ["N", 0.1667, 0.3333, 0.5339], ["N", 0.3333, 0.6667, 0.5339], ["N", 0.3333, 0.1667, 0.5339], ["N", 0.5, 0.5, 0.5339], ["N", 0.6667, 0.8333, 0.5339], ["N", 0.5, 0.0, 0.5339], ["N", 0.6667, 0.3333, 0.5339], ["N", 0.8333, 0.6667, 0.5339], ["N", 0.8333, 0.1667, 0.5339], ["Ga", 0.0, 0.5, 0.4918], ["Ga", 0.1667, 0.8333, 0.4918], ["Ga", 0.0, 0.0, 0.4918], ["Ga", 0.1667, 0.3333, 0.4918], ["Ga", 0.3333, 0.6667, 0.4918], ["Ga", 0.3333, 0.1667, 0.4918], ["Ga", 0.5, 0.5, 0.4918], ["Ga", 0.6667, 0.8333, 0.4918], ["Ga", 0.5, 0.0, 0.4918], ["Ga", 0.6667, 0.3333, 0.4918], ["Ga", 0.8333, 0.6667, 0.4918], ["Ga", 0.8333, 0.1667, 0.4918], ["N", 0.1667, 0.6667, 0.4781], ["N", 0.3333, 1.0, 0.4781], ["N", 0.1667, 0.1667, 0.4781], ["N", 0.3333, 0.5, 0.4781], ["N", 0.5, 0.8333, 0.4781], ["N", 0.5, 0.3333, 0.4781], ["N", 0.6667, 0.6667, 0.4781], ["N", 0.8333, 1.0, 0.4781], ["N", 0.6667, 0.1667, 0.4781], ["N", 0.8333, 0.5, 0.4781], ["N", 0.0, 0.8333, 0.4781], ["N", 1.0, 0.3333, 0.4781], ["Ga", 0.1667, 0.6667, 0.436], ["Ga", 0.3333, 1.0, 0.436], ["Ga", 0.1667, 0.1667, 0.436], ["Ga", 0.3333, 0.5, 0.436], ["Ga", 0.5, 0.8333, 0.436], ["Ga", 0.5, 0.3333, 0.436], ["Ga", 0.6667, 0.6667, 0.436], ["Ga", 0.8333, 1.0, 0.436], ["Ga", 0.6667, 0.1667, 0.436], ["Ga", 0.8333, 0.5, 0.436], ["Ga", 0.0, 0.8333, 0.436], ["Ga", 1.0, 0.3333, 0.436], ["N", 0.0, 0.5, 0.4222], ["N", 0.1667, 0.8333, 0.4222], ["N", 0.0, 0.0, 0.4222], ["N", 0.1667, 0.3333, 0.4222], ["N", 0.3333, 0.6667, 0.4222], ["N", 0.3333, 0.1667, 0.4222], ["N", 0.5, 0.5, 0.4222], ["N", 0.6667, 0.8333, 0.4222], ["N", 0.5, 0.0, 0.4222], ["N", 0.6667, 0.3333, 0.4222], ["N", 0.8333, 0.6667, 0.4222], ["N", 0.8333, 0.1667, 0.4222], ["Ga", 0.0, 0.5, 0.3801], ["Ga", 0.1667, 0.8333, 0.3801], ["Ga", 0.0, 0.0, 0.3801], ["Ga", 0.1667, 0.3333, 0.3801], ["Ga", 0.3333, 0.6667, 0.3801], ["Ga", 0.3333, 0.1667, 0.3801], ["Ga", 0.5, 0.5, 0.3801], ["Ga", 0.6667, 0.8333, 0.3801], ["Ga", 0.5, 0.0, 0.3801], ["Ga", 0.6667, 0.3333, 0.3801], ["Ga", 0.8333, 0.6667, 0.3801], ["Ga", 0.8333, 0.1667, 0.3801], ["N", 0.1667, 0.6667, 0.3663], ["N", 0.3333, 1.0, 0.3663], ["N", 0.1667, 0.1667, 0.3663], ["N", 0.3333, 0.5, 0.3663], ["N", 0.5, 0.8333, 0.3663], ["N", 0.5, 0.3333, 0.3663], ["N", 0.6667, 0.6667, 0.3663], ["N", 0.8333, 1.0, 0.3663], ["N", 0.6667, 0.1667, 0.3663], ["N", 0.8333, 0.5, 0.3663], ["N", 0.0, 0.8333, 0.3663], ["N", 1.0, 0.3333, 0.3663], ["H", 0.3333, 1.0, 0.3444], ["H", 0.1667, 0.1667, 0.3444], ["H", 0.3333, 0.5, 0.3444], ["H", 0.5, 0.8333, 0.3444], ["H", 0.6667, 0.6667, 0.3444], ["H", 0.6667, 0.1667, 0.3444], ["H", 0.8333, 0.5, 0.3444], ["H", 0.0, 0.8333, 0.3444], ["H", 1.0, 0.3333, 0.3444], ["Ga", 0.9991, 0.4977, 0.0018], ["Ga", 0.1662, 0.8277, 0.9966], ["Ga", 0.0053, 0.9958, 0.9992], ["Ga", 0.1611, 0.3266, 0.0087], ["Ga", 0.3337, 0.6622, 0.9997], ["Ga", 0.3409, 0.1696, 0.9962], ["Ga", 0.5006, 0.4933, 0.0015], ["Ga", 0.6738, 0.828, 0.0001], ["Ga", 0.4999, 0.0009, 0.0081], ["Ga", 0.6714, 0.336, 0.997], ["Ga", 0.836, 0.6646, 0.0025], ["Ga", 0.8217, 0.1475, 0.9982], ["N", 0.1698, 0.6648, 0.0141], ["N", 0.3299, 0.9975, 0.0122], ["N", 0.1726, 0.1651, 0.0138], ["N", 0.3319, 0.4958, 0.014], ["N", 0.5035, 0.832, 0.0125], ["N", 0.5046, 0.3297, 0.0137], ["N", 0.665, 0.6616, 0.0153], ["N", 0.8367, 0.9939, 0.0139], ["N", 0.668, 0.1676, 0.014], ["N", 0.8338, 0.4965, 0.0147], ["N", 0.0059, 0.8306, 0.0139], ["N", 0.9903, 0.3221, 0.013], ["Ga", 0.1671, 0.6676, 0.0557], ["Ga", 0.3299, 0.9996, 0.0558], ["Ga", 0.1676, 0.1639, 0.0564], ["Ga", 0.3352, 0.5013, 0.0569], ["Ga", 0.5009, 0.8316, 0.0565], ["Ga", 0.501, 0.3322, 0.0554], ["Ga", 0.6669, 0.6662, 0.0566], ["Ga", 0.8343, 0.9994, 0.0557], ["Ga", 0.6691, 0.1698, 0.0564], ["Ga", 0.8324, 0.4992, 0.0562], ["Ga", 0.0012, 0.8329, 0.0557], ["Ga", 0.9966, 0.332, 0.0566], ["N", 0.0, 0.5, 0.0696], ["N", 0.1667, 0.8333, 0.0696], ["N", 0.0, 0.0, 0.0696], ["N", 0.1667, 0.3333, 0.0696], ["N", 0.3333, 0.6667, 0.0696], ["N", 0.3333, 0.1667, 0.0696], ["N", 0.5, 0.5, 0.0696], ["N", 0.6667, 0.8333, 0.0696], ["N", 0.5, 0.0, 0.0696], ["N", 0.6667, 0.3333, 0.0696], ["N", 0.8333, 0.6667, 0.0696], ["N", 0.8333, 0.1667, 0.0696], ["Ga", 0.0, 0.5, 0.1117], ["Ga", 0.1667, 0.8333, 0.1117], ["Ga", 0.0, 0.0, 0.1117], ["Ga", 0.1667, 0.3333, 0.1117], ["Ga", 0.3333, 0.6667, 0.1117], ["Ga", 0.3333, 0.1667, 0.1117], ["Ga", 0.5, 0.5, 0.1117], ["Ga", 0.6667, 0.8333, 0.1117], ["Ga", 0.5, 0.0, 0.1117], ["Ga", 0.6667, 0.3333, 0.1117], ["Ga", 0.8333, 0.6667, 0.1117], ["Ga", 0.8333, 0.1667, 0.1117], ["N", 0.1667, 0.6667, 0.1255], ["N", 0.3333, 1.0, 0.1255], ["N", 0.1667, 0.1667, 0.1255], ["N", 0.3333, 0.5, 0.1255], ["N", 0.5, 0.8333, 0.1255], ["N", 0.5, 0.3333, 0.1255], ["N", 0.6667, 0.6667, 0.1255], ["N", 0.8333, 1.0, 0.1255], ["N", 0.6667, 0.1667, 0.1255], ["N", 0.8333, 0.5, 0.1255], ["N", 0.0, 0.8333, 0.1255], ["N", 1.0, 0.3333, 0.1255], ["Ga", 0.1667, 0.6667, 0.1676], ["Ga", 0.3333, 1.0, 0.1676], ["Ga", 0.1667, 0.1667, 0.1676], ["Ga", 0.3333, 0.5, 0.1676], ["Ga", 0.5, 0.8333, 0.1676], ["Ga", 0.5, 0.3333, 0.1676], ["Ga", 0.6667, 0.6667, 0.1676], ["Ga", 0.8333, 1.0, 0.1676], ["Ga", 0.6667, 0.1667, 0.1676], ["Ga", 0.8333, 0.5, 0.1676], ["Ga", 0.0, 0.8333, 0.1676], ["Ga", 1.0, 0.3333, 0.1676], ["N", 0.0, 0.5, 0.1814], ["N", 0.1667, 0.8333, 0.1814], ["N", 0.0, 0.0, 0.1814], ["N", 0.1667, 0.3333, 0.1814], ["N", 0.3333, 0.6667, 0.1814], ["N", 0.3333, 0.1667, 0.1814], ["N", 0.5, 0.5, 0.1814], ["N", 0.6667, 0.8333, 0.1814], ["N", 0.5, 0.0, 0.1814], ["N", 0.6667, 0.3333, 0.1814], ["N", 0.8333, 0.6667, 0.1814], ["N", 0.8333, 0.1667, 0.1814], ["Ga", 0.0, 0.5, 0.2235], ["Ga", 0.1667, 0.8333, 0.2235], ["Ga", 0.0, 0.0, 0.2235], ["Ga", 0.1667, 0.3333, 0.2235], ["Ga", 0.3333, 0.6667, 0.2235], ["Ga", 0.3333, 0.1667, 0.2235], ["Ga", 0.5, 0.5, 0.2235], ["Ga", 0.6667, 0.8333, 0.2235], ["Ga", 0.5, 0.0, 0.2235], ["Ga", 0.6667, 0.3333, 0.2235], ["Ga", 0.8333, 0.6667, 0.2235], ["Ga", 0.8333, 0.1667, 0.2235], ["N", 0.1667, 0.6667, 0.2373], ["N", 0.3333, 1.0, 0.2373], ["N", 0.1667, 0.1667, 0.2373], ["N", 0.3333, 0.5, 0.2373], ["N", 0.5, 0.8333, 0.2373], ["N", 0.5, 0.3333, 0.2373], ["N", 0.6667, 0.6667, 0.2373], ["N", 0.8333, 1.0, 0.2373], ["N", 0.6667, 0.1667, 0.2373], ["N", 0.8333, 0.5, 0.2373], ["N", 0.0, 0.8333, 0.2373], ["N", 1.0, 0.3333, 0.2373], ["H", 0.3333, 1.0, 0.2592], ["H", 0.1667, 0.1667, 0.2592], ["H", 0.3333, 0.5, 0.2592], ["H", 0.5, 0.8333, 0.2592], ["H", 0.6667, 0.6667, 0.2592], ["H", 0.6667, 0.1667, 0.2592], ["H", 0.8333, 0.5, 0.2592], ["H", 0.0, 0.8333, 0.2592], ["H", 1.0, 0.3333, 0.2592], ["O", 0.387, 0.8306, 0.8977], ["Pr", 0.2171, 0.4979, 0.7319], ["Pr", 0.5363, 0.8943, 0.9379], ["Pr", 0.2771, 0.9716, 0.9001], ["Al", 0.1622, 0.6646, 0.6562], ["Al", 0.8512, 0.352, 0.8655], ["O", 0.3922, 0.5662, 0.8388], ["Al", 0.4736, 0.3841, 0.7715], ["O", 0.0309, 0.0028, 0.9615], ["O", 0.5652, 0.486, 0.6887], ["O", 0.8779, 0.5945, 0.7732], ["Pr", 0.764, 0.4675, 0.6735], ["Pr", 0.9164, 0.6345, 0.9224], ["O", 0.7922, 0.4071, 0.8953], ["O", 0.1631, 0.8087, 0.8597], ["O", 0.8286, 0.1511, 0.6441], ["O", 0.87, 0.2124, 0.8806], ["O", 0.7857, 0.9962, 0.8385], ["O", 0.3355, 0.387, 0.6312], ["O", 0.5028, 0.5004, 0.9619], ["Pr", 0.4377, 0.0767, 0.7469], ["O", 0.7629, 0.0935, 0.9606], ["O", 0.2414, 0.6369, 0.8006], ["O", 0.4253, 0.9767, 0.6992], ["O", 0.5927, 0.4928, 0.7971], ["O", 0.585, 0.3353, 0.7517], ["O", 0.8339, 0.7818, 0.7206], ["O", 0.4028, 0.4366, 0.7437], ["O", 0.01, 0.8542, 0.9053], ["O", 0.0457, 0.0589, 0.6416], ["Al", 0.4159, 0.3783, 0.7089], ["O", 0.294, 0.4214, 0.6923], ["O", 0.8167, 0.6672, 0.6461], ["Al", 0.1745, 0.6442, 0.9477], ["O", 0.3649, 0.1976, 0.9581], ["O", 0.0027, 0.5195, 0.6445], ["Al", 0.4161, 0.6863, 0.8112], ["O", 0.5138, 0.3951, 0.8652], ["O", 0.3475, 0.2459, 0.7931], ["O", 0.3153, 0.4715, 0.8943], ["O", 0.7661, 0.6904, 0.8429], ["O", 0.1797, 0.8025, 0.9573], ["O", 0.006, 0.4814, 0.8502], ["Pr", 0.0805, 0.2763, 0.6668], ["Pr", 0.8693, 0.2988, 0.9328], ["Pr", 0.0284, 0.7444, 0.7329], ["O", 0.8163, 0.6626, 0.9637], ["O", 0.7348, 0.2509, 0.8372], ["Pr", 0.2726, 0.306, 0.8606], ["O", 0.7032, 0.3464, 0.9583], ["O", 0.8468, 0.4963, 0.7192], ["O", 0.3438, 0.1961, 0.7044], ["O", 0.0574, 0.9103, 0.8089], ["O", 0.1729, 0.0169, 0.7485], ["O", 0.4815, 0.067, 0.7948], ["Al", 0.1657, 0.0715, 0.7138], ["O", 0.6654, 0.8403, 0.6433], ["O", 0.5282, 0.9947, 0.6437], ["Pr", 0.5457, 0.2791, 0.8263], ["O", 0.0215, 0.3633, 0.7038], ["Pr", 0.6495, 0.8258, 0.7352], ["Pr", 0.9183, 0.0033, 0.924], ["O", 0.6015, 0.2918, 0.6429], ["Pr", 0.6703, 0.0196, 0.7973], ["Al", 0.9322, 0.14, 0.8536], ["Pr", 0.5775, 0.6299, 0.8724], ["Al", 0.7745, 0.4328, 0.7538], ["Pr", 0.5957, 0.0111, 0.8691], ["O", 0.0433, 0.2467, 0.9353], ["O", 0.0169, 0.5074, 0.9628], ["Pr", 0.9807, 0.8656, 0.8556], ["O", 0.6719, 0.8907, 0.9018], ["O", 0.6747, 0.5947, 0.9147], ["Al", 0.6586, 0.6419, 0.9499], ["O", 0.3306, 0.6569, 0.9597], ["O", 0.3061, 0.2038, 0.9022], ["Pr", 0.3587, 0.0529, 0.6633], ["O", 0.4034, 0.071, 0.8542], ["O", 0.5518, 0.1028, 0.913], ["O", 0.2705, 0.8055, 0.7444], ["O", 0.1945, 0.827, 0.6415], ["Pr", 0.2716, 0.3384, 0.9373], ["O", 0.4639, 0.8452, 0.8311], ["O", 0.043, 0.1202, 0.7042], ["Pr", 0.8714, 0.1818, 0.7331], ["Pr", 0.0174, 0.4263, 0.802], ["Pr", 0.7687, 0.7098, 0.7949], ["Pr", 0.8979, 0.8841, 0.6753], ["Pr", 0.2756, 0.8883, 0.816], ["O", 0.6681, 0.8, 0.9603], ["Pr", 0.0961, 0.119, 0.7846], ["O", 0.5611, 0.7528, 0.7862], ["O", 0.7377, 0.9809, 0.6931], ["O", 0.6187, 0.0146, 0.7475], ["Pr", 0.5539, 0.3133, 0.9181], ["O", 0.8216, 0.3125, 0.7684], ["O", 0.0387, 0.0906, 0.8725], ["Al", 0.6804, 0.9995, 0.6587], ["O", 0.1228, 0.9244, 0.6924], ["O", 0.0492, 0.2492, 0.8262], ["O", 0.4366, 0.715, 0.7075], ["O", 0.8495, 0.0005, 0.7679], ["Al", 0.338, 0.8025, 0.7103], ["O", 0.1093, 0.5973, 0.9129], ["O", 0.1792, 0.6801, 0.6934], ["Pr", 0.4715, 0.6082, 0.6652], ["O", 0.296, 0.6365, 0.641], ["O", 0.0834, 0.3183, 0.7629], ["Pr", 0.231, 0.6284, 0.8712]]}, "structure_after_r2scan": {"lattice_angstrom": [[9.567, 5.524, 0.0], [-9.567, 5.524, 0.0], [0.0, 0.0, 46.485]], "sites_fractional": [["Ga", 0.9989, 0.5026, 0.6055], ["Ga", 0.1649, 0.8337, 0.6036], ["Ga", 0.0057, 0.0102, 0.6047], ["Ga", 0.1922, 0.3462, 0.6016], ["Ga", 0.3281, 0.6701, 0.6021], ["Ga", 0.3347, 0.1728, 0.5958], ["Ga", 0.4803, 0.4871, 0.6019], ["Ga", 0.6669, 0.834, 0.6041], ["Ga", 0.5105, 0.0031, 0.6049], ["Ga", 0.6604, 0.3279, 0.6061], ["Ga", 0.8318, 0.669, 0.6073], ["Ga", 0.8374, 0.1684, 0.605], ["N", 0.1616, 0.6681, 0.5888], ["N", 0.3386, 0.0044, 0.5914], ["N", 0.1689, 0.171, 0.5872], ["N", 0.3369, 0.5152, 0.5854], ["N", 0.4998, 0.8347, 0.5899], ["N", 0.5025, 0.3358, 0.588], ["N", 0.6591, 0.6603, 0.5923], ["N", 0.8344, 0.0002, 0.59], ["N", 0.6721, 0.1702, 0.5899], ["N", 0.8294, 0.4992, 0.592], ["N", 0.9988, 0.837, 0.5912], ["N", 0.0106, 0.3373, 0.5928], ["Ga", 0.1657, 0.6659, 0.5476], ["Ga", 0.3344, 0.9987, 0.5476], ["Ga", 0.1648, 0.1665, 0.546], ["Ga", 0.3338, 0.5021, 0.5454], ["Ga", 0.5001, 0.8331, 0.5481], ["Ga", 0.5029, 0.3355, 0.5464], ["Ga", 0.666, 0.6661, 0.549], ["Ga", 0.8334, 0.0002, 0.5483], ["Ga", 0.6677, 0.1675, 0.5483], ["Ga", 0.8326, 0.5002, 0.5493], ["Ga", 0.999, 0.8334, 0.5488], ["Ga", 0.0012, 0.3342, 0.549], ["N", 0.0, 0.5, 0.5339], ["N", 0.1667, 0.8333, 0.5339], ["N", 0.0, 0.0, 0.5339], ["N", 0.1667, 0.3333, 0.5339], ["N", 0.3333, 0.6667, 0.5339], ["N", 0.3333, 0.1667, 0.5339], ["N", 0.5, 0.5, 0.5339], ["N", 0.6667, 0.8333, 0.5339], ["N", 0.5, 0.0, 0.5339], ["N", 0.6667, 0.3333, 0.5339], ["N", 0.8333, 0.6667, 0.5339], ["N", 0.8333, 0.1667, 0.5339], ["Ga", 0.0, 0.5, 0.4918], ["Ga", 0.1667, 0.8333, 0.4918], ["Ga", 0.0, 0.0, 0.4918], ["Ga", 0.1667, 0.3333, 0.4918], ["Ga", 0.3333, 0.6667, 0.4918], ["Ga", 0.3333, 0.1667, 0.4918], ["Ga", 0.5, 0.5, 0.4918], ["Ga", 0.6667, 0.8333, 0.4918], ["Ga", 0.5, 0.0, 0.4918], ["Ga", 0.6667, 0.3333, 0.4918], ["Ga", 0.8333, 0.6667, 0.4918], ["Ga", 0.8333, 0.1667, 0.4918], ["N", 0.1667, 0.6667, 0.4781], ["N", 0.3333, 1.0, 0.4781], ["N", 0.1667, 0.1667, 0.4781], ["N", 0.3333, 0.5, 0.4781], ["N", 0.5, 0.8333, 0.4781], ["N", 0.5, 0.3333, 0.4781], ["N", 0.6667, 0.6667, 0.4781], ["N", 0.8333, 1.0, 0.4781], ["N", 0.6667, 0.1667, 0.4781], ["N", 0.8333, 0.5, 0.4781], ["N", 0.0, 0.8333, 0.4781], ["N", 1.0, 0.3333, 0.4781], ["Ga", 0.1667, 0.6667, 0.436], ["Ga", 0.3333, 1.0, 0.436], ["Ga", 0.1667, 0.1667, 0.436], ["Ga", 0.3333, 0.5, 0.436], ["Ga", 0.5, 0.8333, 0.436], ["Ga", 0.5, 0.3333, 0.436], ["Ga", 0.6667, 0.6667, 0.436], ["Ga", 0.8333, 1.0, 0.436], ["Ga", 0.6667, 0.1667, 0.436], ["Ga", 0.8333, 0.5, 0.436], ["Ga", 0.0, 0.8333, 0.436], ["Ga", 1.0, 0.3333, 0.436], ["N", 0.0, 0.5, 0.4222], ["N", 0.1667, 0.8333, 0.4222], ["N", 0.0, 0.0, 0.4222], ["N", 0.1667, 0.3333, 0.4222], ["N", 0.3333, 0.6667, 0.4222], ["N", 0.3333, 0.1667, 0.4222], ["N", 0.5, 0.5, 0.4222], ["N", 0.6667, 0.8333, 0.4222], ["N", 0.5, 0.0, 0.4222], ["N", 0.6667, 0.3333, 0.4222], ["N", 0.8333, 0.6667, 0.4222], ["N", 0.8333, 0.1667, 0.4222], ["Ga", 0.0, 0.5, 0.3801], ["Ga", 0.1667, 0.8333, 0.3801], ["Ga", 0.0, 0.0, 0.3801], ["Ga", 0.1667, 0.3333, 0.3801], ["Ga", 0.3333, 0.6667, 0.3801], ["Ga", 0.3333, 0.1667, 0.3801], ["Ga", 0.5, 0.5, 0.3801], ["Ga", 0.6667, 0.8333, 0.3801], ["Ga", 0.5, 0.0, 0.3801], ["Ga", 0.6667, 0.3333, 0.3801], ["Ga", 0.8333, 0.6667, 0.3801], ["Ga", 0.8333, 0.1667, 0.3801], ["N", 0.1667, 0.6667, 0.3663], ["N", 0.3333, 1.0, 0.3663], ["N", 0.1667, 0.1667, 0.3663], ["N", 0.3333, 0.5, 0.3663], ["N", 0.5, 0.8333, 0.3663], ["N", 0.5, 0.3333, 0.3663], ["N", 0.6667, 0.6667, 0.3663], ["N", 0.8333, 1.0, 0.3663], ["N", 0.6667, 0.1667, 0.3663], ["N", 0.8333, 0.5, 0.3663], ["N", 0.0, 0.8333, 0.3663], ["N", 1.0, 0.3333, 0.3663], ["H", 0.3333, 1.0, 0.3444], ["H", 0.1667, 0.1667, 0.3444], ["H", 0.3333, 0.5, 0.3444], ["H", 0.5, 0.8333, 0.3444], ["H", 0.6667, 0.6667, 0.3444], ["H", 0.6667, 0.1667, 0.3444], ["H", 0.8333, 0.5, 0.3444], ["H", 0.0, 0.8333, 0.3444], ["H", 1.0, 0.3333, 0.3444], ["Ga", 0.9982, 0.5, 0.0025], ["Ga", 0.1646, 0.8294, 0.9963], ["Ga", 0.003, 0.9953, 0.9991], ["Ga", 0.144, 0.3178, 0.9977], ["Ga", 0.3322, 0.6605, 0.9995], ["Ga", 0.3378, 0.1721, 0.9962], ["Ga", 0.4968, 0.4931, 0.0016], ["Ga", 0.6722, 0.8287, 0.0], ["Ga", 0.4969, 0.9999, 0.0081], ["Ga", 0.6708, 0.3356, 0.9973], ["Ga", 0.8341, 0.6647, 0.0026], ["Ga", 0.8216, 0.149, 0.9977], ["N", 0.1702, 0.6674, 0.0141], ["N", 0.3282, 0.9989, 0.0123], ["N", 0.1682, 0.1673, 0.0127], ["N", 0.3219, 0.488, 0.0121], ["N", 0.5014, 0.8313, 0.0127], ["N", 0.5046, 0.3311, 0.0139], ["N", 0.6629, 0.6619, 0.0154], ["N", 0.8344, 0.9946, 0.014], ["N", 0.6656, 0.1654, 0.0138], ["N", 0.832, 0.4973, 0.0151], ["N", 0.0041, 0.83, 0.0141], ["N", 0.9861, 0.3234, 0.0132], ["Ga", 0.1672, 0.6679, 0.0555], ["Ga", 0.3293, 0.0001, 0.0555], ["Ga", 0.1673, 0.1671, 0.0547], ["Ga", 0.3309, 0.4973, 0.055], ["Ga", 0.5004, 0.8312, 0.0562], ["Ga", 0.5009, 0.3325, 0.0552], ["Ga", 0.6664, 0.6659, 0.0564], ["Ga", 0.8342, 0.9999, 0.0555], ["Ga", 0.6695, 0.1697, 0.056], ["Ga", 0.8325, 0.4993, 0.0562], ["Ga", 0.0011, 0.8333, 0.0555], ["Ga", 0.9984, 0.3317, 0.0554], ["N", 0.0, 0.5, 0.0696], ["N", 0.1667, 0.8333, 0.0696], ["N", 0.0, 0.0, 0.0696], ["N", 0.1667, 0.3333, 0.0696], ["N", 0.3333, 0.6667, 0.0696], ["N", 0.3333, 0.1667, 0.0696], ["N", 0.5, 0.5, 0.0696], ["N", 0.6667, 0.8333, 0.0696], ["N", 0.5, 0.0, 0.0696], ["N", 0.6667, 0.3333, 0.0696], ["N", 0.8333, 0.6667, 0.0696], ["N", 0.8333, 0.1667, 0.0696], ["Ga", 0.0, 0.5, 0.1117], ["Ga", 0.1667, 0.8333, 0.1117], ["Ga", 0.0, 0.0, 0.1117], ["Ga", 0.1667, 0.3333, 0.1117], ["Ga", 0.3333, 0.6667, 0.1117], ["Ga", 0.3333, 0.1667, 0.1117], ["Ga", 0.5, 0.5, 0.1117], ["Ga", 0.6667, 0.8333, 0.1117], ["Ga", 0.5, 0.0, 0.1117], ["Ga", 0.6667, 0.3333, 0.1117], ["Ga", 0.8333, 0.6667, 0.1117], ["Ga", 0.8333, 0.1667, 0.1117], ["N", 0.1667, 0.6667, 0.1255], ["N", 0.3333, 1.0, 0.1255], ["N", 0.1667, 0.1667, 0.1255], ["N", 0.3333, 0.5, 0.1255], ["N", 0.5, 0.8333, 0.1255], ["N", 0.5, 0.3333, 0.1255], ["N", 0.6667, 0.6667, 0.1255], ["N", 0.8333, 1.0, 0.1255], ["N", 0.6667, 0.1667, 0.1255], ["N", 0.8333, 0.5, 0.1255], ["N", 0.0, 0.8333, 0.1255], ["N", 1.0, 0.3333, 0.1255], ["Ga", 0.1667, 0.6667, 0.1676], ["Ga", 0.3333, 1.0, 0.1676], ["Ga", 0.1667, 0.1667, 0.1676], ["Ga", 0.3333, 0.5, 0.1676], ["Ga", 0.5, 0.8333, 0.1676], ["Ga", 0.5, 0.3333, 0.1676], ["Ga", 0.6667, 0.6667, 0.1676], ["Ga", 0.8333, 1.0, 0.1676], ["Ga", 0.6667, 0.1667, 0.1676], ["Ga", 0.8333, 0.5, 0.1676], ["Ga", 0.0, 0.8333, 0.1676], ["Ga", 1.0, 0.3333, 0.1676], ["N", 0.0, 0.5, 0.1814], ["N", 0.1667, 0.8333, 0.1814], ["N", 0.0, 0.0, 0.1814], ["N", 0.1667, 0.3333, 0.1814], ["N", 0.3333, 0.6667, 0.1814], ["N", 0.3333, 0.1667, 0.1814], ["N", 0.5, 0.5, 0.1814], ["N", 0.6667, 0.8333, 0.1814], ["N", 0.5, 0.0, 0.1814], ["N", 0.6667, 0.3333, 0.1814], ["N", 0.8333, 0.6667, 0.1814], ["N", 0.8333, 0.1667, 0.1814], ["Ga", 0.0, 0.5, 0.2235], ["Ga", 0.1667, 0.8333, 0.2235], ["Ga", 0.0, 0.0, 0.2235], ["Ga", 0.1667, 0.3333, 0.2235], ["Ga", 0.3333, 0.6667, 0.2235], ["Ga", 0.3333, 0.1667, 0.2235], ["Ga", 0.5, 0.5, 0.2235], ["Ga", 0.6667, 0.8333, 0.2235], ["Ga", 0.5, 0.0, 0.2235], ["Ga", 0.6667, 0.3333, 0.2235], ["Ga", 0.8333, 0.6667, 0.2235], ["Ga", 0.8333, 0.1667, 0.2235], ["N", 0.1667, 0.6667, 0.2373], ["N", 0.3333, 1.0, 0.2373], ["N", 0.1667, 0.1667, 0.2373], ["N", 0.3333, 0.5, 0.2373], ["N", 0.5, 0.8333, 0.2373], ["N", 0.5, 0.3333, 0.2373], ["N", 0.6667, 0.6667, 0.2373], ["N", 0.8333, 1.0, 0.2373], ["N", 0.6667, 0.1667, 0.2373], ["N", 0.8333, 0.5, 0.2373], ["N", 0.0, 0.8333, 0.2373], ["N", 1.0, 0.3333, 0.2373], ["H", 0.3333, 1.0, 0.2592], ["H", 0.1667, 0.1667, 0.2592], ["H", 0.3333, 0.5, 0.2592], ["H", 0.5, 0.8333, 0.2592], ["H", 0.6667, 0.6667, 0.2592], ["H", 0.6667, 0.1667, 0.2592], ["H", 0.8333, 0.5, 0.2592], ["H", 0.0, 0.8333, 0.2592], ["H", 1.0, 0.3333, 0.2592], ["O", 0.3908, 0.8372, 0.8978], ["Pr", 0.2208, 0.5039, 0.7314], ["Pr", 0.5396, 0.9004, 0.9372], ["Pr", 0.2809, 0.982, 0.8991], ["Al", 0.1633, 0.6685, 0.6572], ["Al", 0.8539, 0.3572, 0.8682], ["O", 0.3986, 0.583, 0.8398], ["Al", 0.4806, 0.3979, 0.7717], ["O", 0.0155, 0.9839, 0.9615], ["O", 0.5674, 0.496, 0.6879], ["O", 0.8845, 0.6177, 0.7723], ["Pr", 0.7666, 0.4824, 0.6738], ["Pr", 0.9229, 0.6468, 0.9227], ["O", 0.8019, 0.4157, 0.8986], ["O", 0.1614, 0.8144, 0.8608], ["O", 0.8314, 0.156, 0.6444], ["O", 0.885, 0.2254, 0.8846], ["O", 0.7957, 0.0173, 0.8402], ["O", 0.3324, 0.3857, 0.6316], ["O", 0.507, 0.5058, 0.9621], ["Pr", 0.4457, 0.0915, 0.7477], ["O", 0.7765, 0.1014, 0.9591], ["O", 0.2448, 0.6567, 0.8046], ["O", 0.4281, 0.9823, 0.7009], ["O", 0.6021, 0.5062, 0.7969], ["O", 0.5916, 0.3457, 0.7522], ["O", 0.8355, 0.7951, 0.7216], ["O", 0.4069, 0.444, 0.7431], ["O", 0.008, 0.8659, 0.9059], ["O", 0.0494, 0.0661, 0.6419], ["Al", 0.4189, 0.386, 0.7082], ["O", 0.296, 0.4282, 0.6919], ["O", 0.8281, 0.6831, 0.6466], ["Al", 0.1778, 0.652, 0.9474], ["O", 0.3715, 0.2079, 0.9585], ["O", 0.0032, 0.5246, 0.6451], ["Al", 0.4225, 0.7044, 0.8127], ["O", 0.5265, 0.4064, 0.8652], ["O", 0.3532, 0.2613, 0.7935], ["O", 0.3134, 0.4798, 0.8938], ["O", 0.7743, 0.713, 0.8434], ["O", 0.1799, 0.8085, 0.957], ["O", 0.004, 0.4822, 0.8511], ["Pr", 0.0802, 0.2816, 0.6679], ["Pr", 0.8868, 0.3177, 0.9355], ["Pr", 0.0314, 0.755, 0.733], ["O", 0.8137, 0.6583, 0.9641], ["O", 0.7267, 0.2472, 0.8424], ["Pr", 0.2826, 0.3128, 0.8609], ["O", 0.7092, 0.3419, 0.9591], ["O", 0.851, 0.5091, 0.7195], ["O", 0.3473, 0.2034, 0.7038], ["O", 0.0614, 0.9217, 0.8089], ["O", 0.1789, 0.0292, 0.7488], ["O", 0.4855, 0.0786, 0.7954], ["Al", 0.1692, 0.0806, 0.7141], ["O", 0.667, 0.8456, 0.6441], ["O", 0.5295, 0.9999, 0.6443], ["Pr", 0.5502, 0.287, 0.8258], ["O", 0.0221, 0.372, 0.7045], ["Pr", 0.6571, 0.8445, 0.7366], ["Pr", 0.9197, 0.0109, 0.9238], ["O", 0.6084, 0.3015, 0.6437], ["Pr", 0.6702, 0.0266, 0.7988], ["Al", 0.9439, 0.1563, 0.8556], ["Pr", 0.5843, 0.6371, 0.8725], ["Al", 0.7822, 0.4508, 0.7547], ["Pr", 0.606, 0.0186, 0.8703], ["O", 0.0822, 0.2853, 0.9565], ["O", 0.0172, 0.5224, 0.9635], ["Pr", 0.988, 0.8821, 0.8562], ["O", 0.6799, 0.8941, 0.9022], ["O", 0.6776, 0.5993, 0.9149], ["Al", 0.6622, 0.6479, 0.9497], ["O", 0.3353, 0.6681, 0.9595], ["O", 0.3165, 0.2165, 0.9032], ["Pr", 0.3547, 0.0523, 0.6648], ["O", 0.3863, 0.0875, 0.8531], ["O", 0.5504, 0.1059, 0.9129], ["O", 0.2699, 0.8103, 0.746], ["O", 0.1967, 0.8306, 0.6421], ["Pr", 0.2962, 0.3626, 0.9366], ["O", 0.475, 0.8651, 0.8319], ["O", 0.0453, 0.1283, 0.7049], ["Pr", 0.8797, 0.1979, 0.7364], ["Pr", 0.0325, 0.4376, 0.8037], ["Pr", 0.7775, 0.7298, 0.7953], ["Pr", 0.8975, 0.8964, 0.6766], ["Pr", 0.2761, 0.902, 0.8168], ["O", 0.6667, 0.8026, 0.9606], ["Pr", 0.1041, 0.1297, 0.7853], ["O", 0.5649, 0.7692, 0.7867], ["O", 0.7414, 0.9891, 0.6934], ["O", 0.6317, 0.0393, 0.7478], ["Pr", 0.5626, 0.3182, 0.9182], ["O", 0.8369, 0.3388, 0.7707], ["O", 0.047, 0.1048, 0.8752], ["Al", 0.6827, 0.0069, 0.6593], ["O", 0.1246, 0.9331, 0.6925], ["O", 0.0642, 0.2624, 0.8282], ["O", 0.4402, 0.724, 0.7096], ["O", 0.8533, 0.0098, 0.7696], ["Al", 0.3392, 0.8096, 0.7123], ["O", 0.1084, 0.5964, 0.9133], ["O", 0.1835, 0.6877, 0.6943], ["Pr", 0.4735, 0.6246, 0.6675], ["O", 0.2957, 0.6385, 0.6416], ["O", 0.0918, 0.3285, 0.7643], ["Pr", 0.2337, 0.6361, 0.8708]]}, "definitions": "The barrier for holes is the channel's valence edge less the insulator's, and that for electrons is the insulator's conduction edge less the channel's. By our own rule, the glass's valence edge passes over one filled level for every 20 anions, which in oxides usually puts it 0.2 to 0.7 eV under the highest, and with nitrogen can put it further. Its conduction edge passes over up to as many empty levels that are spread over fewer than ten atoms.", "run_times": ["r²SCAN and HSE06 on the channel's crystal in our DFT code (4 atoms): 11 s on 16 vCPUs (Intel Xeon).", "melt, quench and vibrations of the glass with PET-MAD, 6 runs (100 atoms): 1,704 to 2,248 s each on 4 vCPUs (AMD EPYC).", "r²SCAN relaxation of the glass in our DFT code, 6 runs (100 atoms): 174 to 504 s each on 16 vCPUs (AMD EPYC).", "levels of the glass in our DFT code, once with HSE06 and twice with dielectric-dependent PBE0, 6 runs (100 atoms): 369 to 970 s each on 16 vCPUs (AMD EPYC, Intel Xeon).", "melt and quench of the insulator on the channel with PET-MAD, 10 runs (277 atoms): 796 to 1,995 s each on 16 vCPUs (AMD EPYC).", "r²SCAN relaxation of the stack in our DFT code, 10 runs (367 atoms): 469 to 1,145 s each on 16 vCPUs (Intel Xeon)."]}